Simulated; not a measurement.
{"material": "amorphous Al₈₀Si₂₀ oxide", "nominal_atomic_percent": {"Al": 30.77, "O": 61.54, "Si": 7.69}, "how_its_cells_were_made": "The learned potential PET-MAD-S 1.6 cooled 6 melts of about 98 atoms (starting temperature 3200 to 3900 K) at 70 to 85 K/ps, with its pressure corrected to DFT's, to 45% of their starting temperature, and then to 300 K in a few ps. VASP, in r²SCAN+rVV10 without spin, then relaxed each glass's atoms and volume at 0 K. Springs kept the hot anions from pairing. So fast a quench leaves more disorder than a real glass has, and the composition may really crystallise or unmix.", "cells": 6, "density": {"method": "The volume that VASP's r²SCAN+rVV10 gave after the learned potential's quench.", "known_error": "It was 4% from the measured density (root mean square) in 45 oxide glasses and dense films.", "g_per_cm3": 3.02}, "thermal_conductivity": {"method": "Calculated by the harmonic theory of Allen and Feldman, in r²SCAN+rVV10 without spin, by our plane-wave PAW DFT code. That relaxed each cell's atoms again at its volume, to 0.003 eV/Å, and found its force constants by perturbation theory, at 500 eV and Γ. They were interpolated to 4×4×4 wavevectors, with the long-ranged forces of the Born charges. A mode's diffusivity sums its couplings to the others by the heat flux, and we gave that sum's delta function a Gaussian's standard deviation of 1.6 meV, which is four spacings of the lower half of the modes. The modes have Bose–Einstein statistics, and the structure is frozen at every temperature. Anharmonicity, the long free paths of sound waves, any electrons' heat and a film's interfaces are left out.", "known_error": "It usually reads low, and it failed its check on films. For about 55 bulk oxide glasses at room temperature, it gave a median 0.8 of the measured value, and 0.65 to 1.1 for eight in ten. About a quarter of those were measured as diffusivities, which we multiplied by our own heat capacities. For 19 oxide and nitride films the median was 0.8 too, but that range was 0.5 to 1.6, and it predicted the changes between one laboratory's films no better than assuming none. In–Zn and In–Ga–Zn oxides read 0.45 to 0.75, and no oxide of Hf or Zr could be checked. Other temperatures are nearly unchecked, and the cold values can be much lower still, as Si₃N₄'s was at 100 K.", "numerical_tests": "In tests on three to fourteen oxide cells each, other k-points, a higher cutoff or HSE06 moved the value at 300 K by under 2%. Twice the atoms moved Al₂O₃'s by 2%, and SiO₂'s by −1 ± 8%. VASP's force constants, with our own sum, agreed within 3% in two cells.", "at_300_k_w_per_m_k": 1.34, "its_standard_error_over_the_cells": 0.03, "by_cell_at_300_k_w_per_m_k": {"1": 1.42, "2": 1.37, "3": 1.36, "4": 1.26, "5": 1.37, "6": 1.28}, "thermal_diffusivity_at_300_k_mm2_per_s": 0.576, "by_temperature_w_per_m_k": {"100 K": 0.525, "150 K": 0.822, "200 K": 1.05, "250 K": 1.22, "300 K": 1.34, "400 K": 1.51, "500 K": 1.6, "600 K": 1.66}}, "minimum_thermal_conductivity": {"method": "Cahill and Pohl's formula, for comparison, with the speeds of sound from Voigt's averages of VASP's r²SCAN+rVV10 elastic constants. For those a learned potential proposed how the ions follow a strain.", "known_error": "For about 75 oxides and nitrides, the value at 300 K was a median 1.0 times the measured one, and 0.7 to 1.6 for eight in ten. Such cells' Young's moduli average about a fifth under the measured ones, so the speeds are probably a tenth low.", "longitudinal_and_transverse_speeds_km_per_s": [7.44, 4.11], "at_300_k_w_per_m_k": 1.4, "at_high_temperature_w_per_m_k": 1.7}, "thermodynamics": {"method": "Our harmonic sums over the same r²SCAN+rVV10 modes of our DFT code, at constant volume.", "known_error": "They weren't checked against measurements. They leave out anharmonicity, expansion, the glass transition and the configurational entropy.", "heat_capacity_j_per_g_k": {"100 K": 0.226, "150 K": 0.396, "200 K": 0.546, "250 K": 0.672, "300 K": 0.773, "400 K": 0.916, "500 K": 1.01, "600 K": 1.06}, "vibrational_entropy_at_300_k_j_per_k_and_mole_of_atoms": 13.1, "zero_point_energy_mev_per_atom": 94.4}, "vibrations": {"method": "Our sums over the same harmonic r²SCAN+rVV10 modes and Allen–Feldman diffusivities of our DFT code, with the cells pooled. A participation ratio is 1 where all atoms share a mode's energy equally.", "known_error": "They weren't checked against measurements. In four cells of various glasses, VASP's wavenumbers agreed within about 5 cm⁻¹ (root mean square). So small a cell describes the lowest band poorly, and overstates a localised mode's participation ratio.", "columns": ["per cent of the modes", "their mean diffusivity in mm²/s", "per cent of the conductivity at 300 K", "their mean participation ratio at Γ", "per cent of the infrared intensity at Γ, by the Born charges of every cell"], "by_wavenumber_per_cm": {"0 to 100": [2.7, 1.281, 9.3, 0.36, 0.4], "100 to 200": [10.4, 0.773, 21.3, 0.5, 1.4], "200 to 300": [14.1, 0.652, 22.5, 0.49, 3.6], "300 to 400": [14.3, 0.596, 18.7, 0.49, 8.3], "400 to 500": [11.9, 0.511, 11.5, 0.48, 10.6], "500 to 600": [10.8, 0.432, 7.5, 0.43, 14.1], "600 to 700": [10.4, 0.334, 4.6, 0.37, 15.6], "700 to 800": [8.5, 0.264, 2.4, 0.29, 15.6], "800 to 900": [6.5, 0.248, 1.3, 0.2, 12.4], "900 to 1000": [5.5, 0.186, 0.6, 0.12, 7.4], "1000 to 1100": [3.0, 0.156, 0.2, 0.08, 5.4], "1100 to 1200": [1.8, 0.141, 0.1, 0.05, 5.0], "1200 to 1300": [0.1, 0.121, 0.0, 0.02, 0.2]}}, "dielectric_response": {"method": "Perturbation theory in r²SCAN+rVV10 by our DFT code, on a shifted 2×2×2 mesh, with the ions' part from the harmonic modes at Γ. One soft mode can dominate that part in a cell, so these are medians over every cell.", "known_error": "These weren't themselves checked against measurements. In 356 oxide cells both constants were a median 2% above those of a method in VASP, whose static constant erred by about 25% against measured oxides. That one was 1.6 to 1.8 times too high for five of nine films with much La or Zr, and only 0.4 to 0.6 of the four highest measured constants, those of Nb₂O₅, SrTa₂O₆, LaLuO₃ and a bismuth borate.", "electronic_dielectric_constant": 2.71, "static_dielectric_constant": 7.71, "mean_born_charges_e": {"Al": 2.78, "O": -1.78, "Si": 3.14}}, "run_times": ["r²SCAN+rVV10 relaxation, perturbation theory with a field and Allen–Feldman sums in our DFT code, 6 runs (96 to 99 atoms): 302 to 373 s each on 16 vCPUs (AMD EPYC)."]}